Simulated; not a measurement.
{"formula": "BaYCoMnO5", "space_group": "Cm", "property": "plasma frequency and Fermi velocity", "method": {"name": "r²SCAN+U (U = 2.3 eV on Co and 1.7 eV on Mn)", "program": "The DFT code and BoltzTraP2 26.3.1", "known_error": "In our tests on 28 metals, its plasma frequencies missed the measured ones by 13% in the median and were mostly too high, most of all in the magnets Fe and FeSn, at 1.7 and 2.6 times the measured."}, "notes": ["BoltzTraP2 interpolated the bands from 1387 irreducible k-points. The sums over the Fermi surface are at 300 K, without spin–orbit coupling. The plasma frequency is Drude's, unscreened. All electrons are taken to have one mean free path λ, which isn't calculated. Correlations that make electrons heavier are left out.", "These figures depend on the U, and this method can leave a real Mott insulator metallic.", "These are the figures of the magnetic order that is given, and can change much with that order.", "The remaining notes are on the crystal's structure and ground state.", "r²SCAN+U can choose the wrong magnetic order, or give one to a crystal that really has none.", "With a U, an order of the d orbitals can distort a crystal far more than it really does."], "caution": "Some of these results are doubtful; see the notes after them.", "structure": {"cell": {"a": 7.813, "b": 7.776, "c": 8.54, "beta": 117.19}, "sites": [["Ba", "2a", 0, 0, 0], ["Ba", "2a", 0.4988, 0, 0.0013], ["Y", "2a", 0.2388, 0, 0.4839], ["Y", "2a", 0.7374, 0, 0.4829], ["Co", "4b", 0.3759, 0.2511, 0.2551], ["Mn", "4b", 0.109, 0.25, 0.7244], ["O", "2a", 0.0855, 0, 0.6777], ["O", "2a", 0.3999, 0, 0.3078], ["O", "2a", 0.5855, 0, 0.6773], ["O", "2a", 0.9006, 0, 0.3085], ["O", "4b", 0.1467, 0.2501, 0.303], ["O", "4b", 0.2387, 0.2501, 0.988], ["O", "4b", 0.3341, 0.25, 0.6748]], "relaxed_in": "r²SCAN+U (U = 2.3 eV on Co and 1.7 eV on Mn)", "starting_structure": "a calculated one from the Materials Project"}, "values": {"plasma_frequency_eV": 2.33, "rms_fermi_velocity_1e5_m_per_s": 4.97, "resistivity_times_mean_free_path_1e-16_ohm_m2": 46.7, "lowest_plasma_frequency_eV": 0.07, "highest_plasma_frequency_eV": 2.88, "resistivity_times_mean_free_path_along_best_axis_1e-16_ohm_m2": 30.9, "resistivity_times_mean_free_path_along_worst_axis_1e-16_ohm_m2": null, "spin_polarisation_of_current_percent": 6}, "ground_state": {"method": "r²SCAN+U", "program": "dft", "energy_above_hull_meV_per_atom": 40, "magnetic_order": "ferrimagnetic", "kind_of_order_is_decided_in_this_method": false}, "notes_on_the_results": {"notes": ["The plasma frequency is 2.88 eV along b, 2.82 along a and 0.07 normal to the ab plane, with a root mean square of 2.33.", "The resistivity times λ is 30.9 × 10⁻¹⁶ Ω m² along b, 31.3 along a and 38000 normal to the ab plane, with a harmonic mean of 46.7. A product of over 999 isn't given as a value, since it is only rough, and the k-mesh's noise can make it far too low.", "The mean plasma frequency is 1.69 eV for the majority spin and 1.59 eV for the minority spin, which add in squares. In these sums the two spins have 0.07 and 0.03 states per eV and atom, with root-mean-square velocities of 4.34 and 6.19 × 10⁵ m/s. With one relaxation time, the current's spin polarisation is 6%, in favour of the majority spin.", "A plasma frequency under 0.2 eV may be mostly the k-mesh's noise.", "The remaining notes are on the crystal's structure and ground state.", "The crystal's structure is within 0.1 Å of space group P4mm.", "The crystal's relaxation began in space group Fmm2 with 18 atoms in the primitive cell, and didn't keep that symmetry.", "Another structure of this formula, one from the Materials Project in space group P4/nmm, lies 31 meV per atom below the crystal.", "The crystal comes out as a metal with its U, which suits insulators: a U favours moments, and an order of charges or orbitals that would open a gap can be missed."]}, "run_times": {"this_property": ["r²SCAN+U single point with band energies, 7 runs (18 atoms, 432 k-points, spin-polarised): from 2.2 min (bands at 190 k-points) to 4.2 min (bands at 320 k-points) on 16 vCPUs, summing to 20 min.", "BoltzTraP2, band interpolation and Boltzmann transport, 3 runs (18 atoms, 4 bands): from 3 s (190 irreducible k-points) to 11 s (1,387 irreducible k-points) on 4 vCPUs, summing to 18 s.", "Together these used 5.5 vCPU-hours."]}}